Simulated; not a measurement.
{"formula": "Ti3VN4", "space_group": "Cmmm", "property": "plasma frequency and Fermi velocity", "method": {"name": "r²SCAN", "program": "The DFT code and BoltzTraP2 26.3.1", "known_error": "In our tests on 28 metals, its plasma frequencies missed the measured ones by 13% in the median and were mostly too high, most of all in the magnets Fe and FeSn, at 1.7 and 2.6 times the measured."}, "notes": ["BoltzTraP2 interpolated the bands from 216 irreducible k-points. The sums over the Fermi surface are at 300 K, without spin–orbit coupling. The plasma frequency is Drude's, unscreened. All electrons are taken to have one mean free path λ, which isn't calculated. Correlations that make electrons heavier are left out.", "These are the figures of the magnetic order that is given, and can change much with that order.", "The remaining notes are on the crystal's structure and ground state.", "r²SCAN can give a metal moments that are too large, or that the real one lacks, and can choose the wrong order."], "structure": {"cell": {"a": 5.97, "b": 8.435, "c": 2.982}, "sites": [["Ti", "2a", 0, 0, 0], ["Ti", "4f", 0.25, 0.25, 0.5], ["V", "2b", 0.5, 0, 0], ["N", "4h", 0.2469, 0, 0.5], ["N", "4i", 0, 0.2493, 0]], "relaxed_in": "r²SCAN", "starting_structure": "a calculated one from the Alexandria database"}, "values": {"plasma_frequency_eV": 3.31, "rms_fermi_velocity_1e5_m_per_s": 3.52, "resistivity_times_mean_free_path_1e-16_ohm_m2": 16.8, "lowest_plasma_frequency_eV": 3.2, "highest_plasma_frequency_eV": 3.46, "resistivity_times_mean_free_path_along_best_axis_1e-16_ohm_m2": 15.2, "resistivity_times_mean_free_path_along_worst_axis_1e-16_ohm_m2": 18.3}, "ground_state": {"method": "r²SCAN", "program": "dft", "energy_above_hull_meV_per_atom": 10, "magnetic_order": "antiferromagnetic"}, "notes_on_the_results": {"notes": ["The plasma frequency is 3.46 eV along c, 3.28 along b and 3.20 along a, with a root mean square of 3.31.", "The resistivity times λ is 15.2 × 10⁻¹⁶ Ω m² along c, 17.1 along b and 18.3 along a, with a harmonic mean of 16.8."]}, "run_times": {"this_property": ["r²SCAN single point with band energies, 3 runs (16 atoms, 576 k-points, spin-polarised): from 20 s (bands at 95 k-points) to 25 s (bands at 216 k-points) on 16 vCPUs (AMD EPYC), summing to 65 s.", "BoltzTraP2, band interpolation and Boltzmann transport, 2 runs (16 atoms, 14 bands): 7 s (95 irreducible k-points) and 9 s (216 irreducible k-points) on 4 vCPUs (AMD EPYC).", "Together these used 18 vCPU-minutes."]}}